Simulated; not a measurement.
{"formula": "Ca5(PO4)3F", "space_group": "P6_3/m", "property": "relaxed structure and ground state", "method": {"name": "r²SCAN", "program": "VASP 6.6.1", "in_general": "The crystal is relaxed with density functional theory in VASP, a plane-wave PAW code, using r²SCAN, a meta-GGA functional, with spin. DFT starts from a learned potential's guess (PET-MAD or PET-OMat) where that lies near the starting structure, and from the starting structure too where the guess goes far. A few collinear magnetic orders are tried wherever a moment survives, and the relaxation keeps the starting symmetry unless such an order lowers it. All this is at 0 K, for perfectly ordered crystals, without zero-point energy, spin–orbit coupling, a Hubbard U or long-range dispersion forces. VASP gives the energies, forces and stresses, and our own optimiser moves the atoms and the cell, with the stress corrected for the finite cutoff."}, "values": {"volume_Å3_per_atom": 12.39, "density_g_per_cm3": 3.22, "formation_energy_eV_per_atom": -3.264, "cohesive_energy_eV_per_atom": 5.89, "band_gap_eV": 6.41, "least_direct_gap_eV": 6.46, "magnetic_order": "none"}, "structure": {"cell": {"a": 9.357, "c": 6.864}, "sites": [["Ca", "4f", "1/3", "2/3", 0.0009], ["Ca", "6h", 0.0053, 0.2477, 0.25], ["P", "6h", 0.3986, 0.3685, 0.25], ["O", "6h", 0.1576, 0.6728, 0.25], ["O", "6h", 0.5333, 0.1224, 0.25], ["O", "12i", 0.0855, 0.3415, 0.5697], ["F", "2a", 0, 0, 0.25]], "relaxed_in": "r²SCAN", "starting_structure": "a measured one from the Crystallography Open Database", "before_relaxation": {"space_group": "P6_3/m", "cell": {"a": 9.372, "c": 6.883}, "sites": [["Ca", "4f", "1/3", "2/3", 0.0011], ["Ca", "6h", 0.0071, 0.249, 0.25], ["P", "6h", 0.3984, 0.369, 0.25], ["O", "6h", 0.1575, 0.6731, 0.25], ["O", "6h", 0.5335, 0.1211, 0.25], ["O", "12i", 0.084, 0.3411, 0.5708], ["F", "2a", 0, 0, 0.25]]}}, "measured": ["Measured at an unlisted temperature: a = 9.372 Å and c = 6.883 Å (source paper unknown; COD 2104755). The relaxed volume is 0.6% smaller. In the measured cell, the relaxed fractional coordinates put every atom within 0.02 Å of its measured place."], "notes_on_the_results": {"notes": ["Relaxed Ca₅(PO₄)₃F: space group P6_3/m, 42 atoms in the primitive cell, 12.39 Å³ per atom, 3.22 g/cm³", "Neighbours: Ca1 has 9 O (3 at 2.39, 3 at 2.44 and 3 at 2.80 Å). Ca2 has 1 F at 2.29 Å and 6 O at 2.34 to 2.70 Å [distorted CaFO₆ pentagonal bipyramid]. P has 4 O (1 at 1.53 and 3 at 1.54 Å). O1 and O3 have 1 P at 1.53 to 1.54 Å and 3 Ca (2 at 2.34 to 2.47 and 1 at 2.70 to 2.80 Å). O2 has 1 P at 1.54 Å and 3 Ca (1 at 2.36 and 2 at 2.44 Å). F has 3 Ca at 2.29 Å. The shortest Ca–Ca distance is 3.42 Å.", "Formation energy: −3.264 eV per atom, from fcc Ca (space group Fm-3m), black P (space group Cmce; measured enthalpies start from red P or else from white P, which lies higher), O₂ molecules and F₂ molecules.", "Magnetism: no moments survive from a start with parallel spins.", "Band gap (r²SCAN): 6.41 eV, indirect, from a point near k = (0.16, 0.16, 0) to Γ. At their nearest, the two edges' k-points lie 0.21 Å⁻¹ apart. The least direct gap is 6.46 eV, at Γ. Here k is in the reciprocal axes of the conventional cell."]}, "run_times": {"this_calculation": ["The learned potential PET-MAD, first guess at the structure, which DFT may not use (42 atoms): 18 s on 4 vCPUs (Intel Xeon).", "VASP, r²SCAN single point (42 atoms, 12 k-points, spin-polarised, light settings): 8.4 min on 4 vCPUs (AMD EPYC).", "VASP, r²SCAN single point (42 atoms, 80 k-points): 6.2 min on 16 vCPUs (Intel Xeon).", "The learned potential PET-OMat, finite-difference Hessian to precondition DFT's relaxation (42 atoms): 10 s on 4 vCPUs (Intel Xeon).", "VASP, r²SCAN relaxation (42 atoms, 12 k-points, 3 steps): 7.0 min on 16 vCPUs (AMD EPYC).", "VASP, r²SCAN single point with band energies (42 atoms, 36 k-points, bands at 66 k-points): 25 min on 16 vCPUs (AMD EPYC).", "Together these used 11 vCPU-hours."]}}